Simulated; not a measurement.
{"formula": "Rb2SiSe3", "space_group": "C2/m", "property": "relaxed structure and formation energy", "method": {"name": "r²SCAN+rVV10", "program": "dft"}, "notes": ["A learned potential took the relaxation's first steps, and DFT finished it. No distortion of lower symmetry was looked for, except any that an order of spins or orbitals brings, so the crystal may be unstable against one.", "The hull is built from a list of measured and predicted phases of these elements, in the same method. Most of those were relaxed by a learned potential and then loosely by DFT, which in a few left the potential's cell as it was.", "A label such as Rb1 counts that element's sites, in the structure's order.", "The formation energy is relative to bcc Rb, diamond Si and trigonal Se.", "The gap in r²SCAN+rVV10 is typically 20 to 30% too narrow, by our tests."], "caution": "Some of these results are doubtful; see the notes after them.", "values": {"formation_energy_eV_per_atom": -1.146, "energy_above_hull_meV_per_atom": 0, "cohesive_energy_eV_per_atom": 3.58, "band_gap_eV": 2.35, "gap_is_direct": false, "least_direct_gap_eV": 2.46, "density_g_per_cm3": 3.69, "volume_Å3_per_atom": 32.67, "magnetic_order": "none", "dimensions_of_bonding": 3, "is_polar": false, "nearest_neighbours_Å": {"Si–Se": 2.22, "Rb–Se": 3.36}, "neighbours": {"Rb1": "7 Se at 3.36 to 3.59 Å", "Rb2": "7 Se (2 at 3.44, 3 at 3.57 and 2 at 3.91 Å) [2 more Se at 4.33 Å]", "Si": "4 Se (2 at 2.22 and 2 at 2.35 Å) [SiSe₄ tetrahedron, angles 95 to 117°]", "Se1": "2 Si at 2.35 Å (85° apart) and 4 Rb (2 at 3.59 and 2 at 3.91 Å)", "Se2": "1 Si at 2.22 Å and 5 Rb at 3.36 to 3.57 Å", "Se3": "1 Si at 2.22 Å and 5 Rb (2 at 3.44, 2 at 3.55 and 1 at 3.57 Å)"}, "shortest_distances_of_other_pairs_Å": {"Si–Si": 3.18, "Rb–Si": 3.99}, "lowest_mixture_of_other_formulas": [{"formula": "Rb4SiSe4", "space_group": "P-43n", "share_of_atoms": 0.5, "formation_energy_eV_per_atom": -1.27, "structure_is_by_analogy": true}, {"formula": "Rb2Si2Se5", "space_group": "C2/c", "share_of_atoms": 0.5, "formation_energy_eV_per_atom": -0.971, "structure_is_from": "the Materials Project"}], "energy_above_that_mixture_meV_per_atom": -26}, "structure": {"cell": {"a": 13.625, "b": 7.073, "c": 9.849, "beta": 124.31}, "sites": [["Rb", "4i", 0.0847, 0, 0.3658], ["Rb", "4i", 0.3043, 0, 0.1824], ["Si", "4i", 0.3832, 0, 0.818], ["Se", "4g", 0, 0.2552, 0], ["Se", "4i", 0.2047, 0, 0.7749], ["Se", "4i", 0.3901, 0, 0.5983]], "relaxed_in": "r²SCAN+rVV10", "before_relaxation": {"source": "a calculated one, made by putting other elements into a structure from the Materials Project or the Crystallography Open Database and relaxing it with the learned potential PET-OMat", "space_group": "C2/m", "cell": {"a": 14.161, "b": 7.252, "c": 10.21, "beta": 125.24}, "sites": [["Rb", "4i", 0.0878, 0, 0.3708], ["Rb", "4i", 0.3116, 0, 0.1834], ["Si", "4i", 0.3842, 0, 0.8223], ["Se", "4g", 0, 0.2583, 0], ["Se", "4i", 0.2089, 0, 0.7771], ["Se", "4i", 0.3887, 0, 0.6064]]}}, "notes_on_the_results": {"notes": ["Through its 4 Se, Si shares an edge with 1 Si. That count leaves out Rb.", "Another structure of this formula, one built by analogy with a form of Rb₂SnSe₃, in space group P-1, is level with the crystal, and has nearly the same volume.", "The relaxed crystal is itself among the listed phases, one built by analogy with a form of Rb₂GeSe₃.", "No moments survive from a start with parallel spins.", "The band gap is indirect, from Γ to the zone-boundary point k = (1, 0, −0.5). The least direct gap lies at the zone-boundary point k = (1, 0, −0.5). Here k is in the reciprocal axes of the conventional cell."], "on_the_method": {"known_error": "On compounds with a large volume per atom in our tests, it missed measured formation enthalpies by 0.06 eV per atom and volumes by 1.7% on average. Its competing phases and elements may have used any of our builds. Put on one zero, their energies agreed within 0.13 meV per atom in nine of ten, but about one magnetic run in fifty ended in another state."}}, "run_times": {"relaxation_and_ground_state": ["The learned potential PET-MAD, first guess at the structure, which DFT may not use (12 atoms): 16 s on 4 vCPUs (Intel Xeon).", "r²SCAN+rVV10 single point (12 atoms, 30 k-points, spin-polarised): 30 s on 4 vCPUs (Intel Xeon).", "r²SCAN+rVV10 single point (12 atoms, 108 k-points): 5 s on 16 vCPUs (AMD EPYC).", "r²SCAN+rVV10 relaxation (12 atoms, 30 k-points, 6 steps): 8 s on 16 vCPUs (AMD EPYC).", "r²SCAN+rVV10 single point with band energies, 2 runs (12 atoms, 30 k-points): 6 s (bands at 33 k-points) and 9 s (bands at 73 k-points) on 16 vCPUs (AMD EPYC).", "Together these used 11 vCPU-minutes."]}}